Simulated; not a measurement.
{"material": "amorphous SiO₂/largely crystalline HfO₂ with an oxide layer of 50% Ge and 50% Sr, at 3.6×10¹⁴ cations/cm²", "family": "thinner and thicker dipole layers between amorphous silica and largely crystalline hafnia", "design": {"dopant": "Sr", "codopant": "Ge", "share": 50, "cations": 4}, "added_cations_1e14_per_cm2": {"Ge": 1.81, "Sr": 1.81}, "method": "Learned potentials made this structure. NEP89 quenched the two films, and PET-MAD relaxed them, and then, with every mass set to 25 u, melted the middle of the stack at 5000 K, held it at 3200 K for 4.5 ps, cooled it to 1400 K in 9 ps and then to 100 K, and relaxed it. r²SCAN at 500 eV (PAW, Γ point, dipole correction) then relaxed it for up to 12 steps, towards 0.12 eV/Å. Atoms tagged 0 stayed where the potentials put them, and those tagged 2 moved as one body. The undoped stacks' and crystalline oxides' values were calculated beforehand in the DFT code, with the same PAW files. A threshold shift is the vacuum step of a blank, which is the same stack with a layer of HfO₂, less this stack's. The blank's layer has as many cations as this one. What HSE06 adds to the blank is taken from a blank with eight. No cell was tested for whether bonds still join the silica to the hafnia.", "check_against_measurements": "At this dose the method failed its check. With La, Al and Y, mean shifts from the blank were 0.165 V off, where predicting no shift gives 0.166, though the three came out in the measured order. From the stack with no layer, which wasn't the check's zero, they were 0.05 V off. The measured values were interpolated or scaled from other doses, and the other elements and quantities are unchecked at this one. No measured shift was compared for Ge. Measured with Sr alone, in other stacks: the most negative of five caps of unknown dose (Kirsch et al., Applied Physics Letters, 2008), whose shifts were 0.25 to 0.6 V in size (Sivasubramani et al., VLSI Symposium 2007).", "limits": "There is no silicon channel, gate metal or fixed charge, and the layer was put at the interface by hand. The potentials have no explicit long-range electrostatics. PET-MAD's energies favour large dipoles more than r²SCAN's do, so it probably exaggerates differences between layers. The slab's free faces can set its gap. The melt's height is fixed by an assumed volume for each oxide, which the added thickness mostly repeats.", "note": "This is one small glass. Its step scatters from glass to glass by 0.6 to 1.2 V, depending on the layer, so only the mean of many is a prediction. A state's shares are as the DFT code divides it among the atoms, and another division would give other shares.", "zero_of_the_shifts": "The blank only adds HfO₂ to HfO₂, which should shift nothing, yet its vacuum step lies 0.21 ± 0.05 V from that of the stack with no layer, for an unknown cause. So the zero of these shifts is unsure by about that much, and those from the blank were mostly more negative than the measured ones.", "threshold_shift_of_all_cells_V": {"mean": -0.44, "standard_error": 0.072, "cells": 128, "mean_from_the_stack_with_no_layer": -0.226}, "r2SCAN": {"vacuum_step_hafnia_less_silica_eV": -1.576, "slab_gap_eV": 3.669, "highest_filled_state_shares": {"O": 0.94, "Si": 0.05, "Hf": 0.0, "Ge": 0.0, "Sr": 0.01}, "lowest_empty_state_shares": {"O": 0.39, "Si": 0.0, "Hf": 0.61, "Ge": 0.0, "Sr": 0.0}, "threshold_shift_V": 0.326, "largest_force_left_eV_per_angstrom": 0.091, "dopants": {"Ge": {"effective_coordination_number": 3.97, "oxygen_bond_angstrom": 1.779, "share_of_its_oxygens_on_Si": 0.38, "share_of_its_oxygens_on_Hf": 0.62}, "Sr": {"effective_coordination_number": 5.73, "oxygen_bond_angstrom": 2.505, "share_of_its_oxygens_on_Si": 0.5, "share_of_its_oxygens_on_Hf": 0.58}}, "Si_O_Si_bridges": 44, "oxygens_on_one_Si": 8, "O_O_bonds": 0}, "structure_from_the_learned_potentials": {"cell_angstrom": [10.5, 10.5, 28.0], "elements": "O O Si O O O O O O Si Si Si Si O O Si O Si O O O Si Si O O Si O O Si O O O O Si O Si Si O O Si O O O O O O O O Si O O O Si O O O O Si Si Si Si O Si Si O O O O O Si O O Hf O O Hf O Hf Hf O O O Hf Hf O O Hf O Hf O Hf O O O Hf O Hf O O O O O Hf O O O O O O O O O O O O O O O O Hf O O Hf Hf O O O Hf O O Hf Hf O O O Hf O O Hf Hf O Hf Hf Hf O O Ge Ge O Sr O Sr O O", "tags": "1100100101001000111011101110101010011110011010010110010101100001001110102121212121212111222222121111122122221112111121111112112222112222122121221111111111", "positions_angstrom": [[0.105, 1.966, 14.602], [4.713, 8.574, 10.127], [0.344, 5.976, 6.405], [9.718, 9.804, 5.594], [4.295, 2.484, 10.549], [4.152, 6.838, 8.092], [7.251, 0.693, 5.478], [9.027, 4.153, 11.316], [0.529, 8.757, 7.712], [6.104, 9.191, 10.779], [0.458, 9.596, 9.084], [3.5, 6.407, 6.665], [5.602, 5.269, 12.331], [6.832, 5.11, 6.955], [0.654, 3.058, 8.137], [5.507, 4.121, 6.823], [6.743, 10.423, 9.932], [8.908, 8.297, 11.19], [7.838, 5.549, 9.359], [6.113, 8.684, 8.098], [1.651, 2.319, 10.398], [5.414, 3.477, 9.94], [8.328, 5.559, 10.921], [4.323, 5.068, 6.208], [1.171, 10.455, 12.725], [2.2, 9.677, 11.655], [5.48, 4.017, 13.412], [5.189, 3.599, 8.331], [0.428, 2.078, 9.402], [5.562, 2.706, 5.951], [7.179, 5.648, 12.118], [8.28, 10.356, 7.681], [5.782, 9.784, 12.191], [6.818, 10.139, 8.364], [4.544, 0.043, 5.562], [2.974, 1.937, 11.246], [5.248, 2.742, 14.446], [7.307, 8.116, 10.81], [9.631, 9.182, 10.009], [5.759, 1.071, 6.115], [3.595, 9.379, 7.712], [4.786, 6.603, 12.815], [6.924, 2.953, 10.185], [9.48, 6.137, 7.335], [2.543, 2.489, 12.735], [8.721, 3.647, 7.685], [3.735, 7.748, 5.703], [1.61, 9.206, 10.218], [0.486, 8.895, 6.078], [9.456, 2.033, 10.032], [9.416, 6.737, 11.09], [1.92, 6.02, 6.883], [4.563, 8.34, 8.516], [8.088, 1.962, 12.392], [1.916, 9.595, 5.633], [5.129, 4.827, 10.838], [0.292, 7.362, 5.509], [3.915, 7.754, 13.554], [5.649, 10.256, 13.712], [8.717, 0.44, 6.21], [3.476, 9.358, 6.084], [0.119, 4.393, 5.926], [10.071, 3.192, 6.92], [8.313, 2.657, 11.012], [9.642, 1.796, 6.208], [0.574, 0.648, 8.708], [2.766, 8.398, 12.525], [3.267, 0.34, 11.322], [5.107, 1.289, 13.716], [8.234, 5.179, 7.822], [8.987, 8.707, 12.742], [5.866, 0.78, 7.711], [6.682, 5.924, 20.996], [1.479, 2.895, 16.82], [4.933, 7.038, 20.704], [6.641, 7.076, 17.11], [6.68, 4.551, 22.468], [4.97, 4.381, 18.404], [1.434, 3.261, 22.096], [6.682, 8.442, 18.723], [3.184, 4.552, 22.466], [6.697, 0.483, 18.909], [8.433, 8.511, 22.091], [3.084, 1.65, 16.719], [1.435, 9.766, 20.509], [10.03, 8.462, 18.432], [8.547, 4.415, 18.282], [4.586, 9.085, 14.226], [3.181, 5.924, 20.993], [3.182, 9.801, 22.468], [10.183, 0.678, 20.992], [10.182, 4.554, 22.468], [3.183, 2.111, 22.522], [6.683, 7.36, 22.52], [1.227, 9.691, 18.419], [1.434, 4.515, 20.512], [10.35, 6.95, 17.137], [1.796, 8.141, 17.244], [6.655, 2.604, 15.317], [3.418, 3.088, 18.336], [7.947, 8.721, 16.67], [8.431, 4.516, 20.513], [8.433, 3.26, 22.095], [6.872, 7.047, 15.067], [10.183, 2.112, 22.52], [3.182, 7.36, 22.518], [4.933, 1.789, 20.705], [10.183, 7.363, 22.519], [10.098, 0.479, 18.828], [7.013, 10.066, 14.514], [10.276, 5.634, 18.85], [8.431, 9.765, 20.508], [5.004, 5.618, 16.817], [10.02, 7.782, 15.348], [4.634, 8.19, 17.228], [3.164, 0.132, 18.656], [8.432, 7.04, 20.704], [3.211, 5.688, 18.795], [8.485, 6.064, 17.092], [8.162, 8.419, 14.621], [6.683, 5.614, 18.843], [6.641, 3.149, 18.02], [10.19, 1.917, 17.021], [6.682, 0.675, 20.995], [1.44, 5.621, 16.837], [10.239, 3.132, 18.666], [10.182, 9.804, 22.461], [1.434, 8.511, 22.092], [4.932, 9.762, 20.51], [1.434, 1.792, 20.705], [8.322, 9.732, 18.357], [1.513, 4.246, 18.366], [4.934, 4.513, 20.51], [6.683, 2.11, 22.521], [6.683, 9.802, 22.466], [4.933, 8.508, 22.094], [3.099, 7.119, 14.818], [8.432, 1.791, 20.704], [3.182, 0.675, 20.996], [3.255, 6.719, 16.806], [1.432, 7.04, 20.703], [5.097, 9.767, 18.406], [10.182, 5.926, 20.996], [4.934, 3.26, 22.094], [5.164, 0.812, 16.937], [2.662, 0.778, 14.913], [6.713, 1.758, 16.9], [1.533, 1.457, 13.761], [1.16, 0.35, 16.836], [8.675, 3.459, 14.053], [8.99, 3.473, 16.532], [1.452, 9.083, 14.847], [4.094, 2.972, 15.549], [8.268, 0.904, 16.955]]}, "structure_after_r2SCAN": {"cell_angstrom": [10.5, 10.5, 28.0], "elements": "O O Si O O O O O O Si Si Si Si O O Si O Si O O O Si Si O O Si O O Si O O O O Si O Si Si O O Si O O O O O O O O Si O O O Si O O O O Si Si Si Si O Si Si O O O O O Si O O Hf O O Hf O Hf Hf O O O Hf Hf O O Hf O Hf O Hf O O O Hf O Hf O O O O O Hf O O O O O O O O O O O O O O O O Hf O O Hf Hf O O O Hf O O Hf Hf O O O Hf O O Hf Hf O Hf Hf Hf O O Ge Ge O Sr O Sr O O", "tags": "1100100101001000111011101110101010011110011010010110010101100001001110102121212121212111222222121111122122221112111121111112112222112222122121221111111111", "positions_angstrom": [[0.208, 1.993, 14.553], [4.718, 8.571, 10.124], [0.344, 5.976, 6.405], [9.718, 9.804, 5.594], [4.31, 2.601, 10.552], [4.152, 6.838, 8.092], [7.251, 0.693, 5.478], [9.12, 4.165, 11.22], [0.529, 8.757, 7.712], [6.124, 9.17, 10.758], [0.458, 9.596, 9.084], [3.5, 6.407, 6.665], [5.706, 5.346, 12.268], [6.832, 5.11, 6.955], [0.654, 3.058, 8.137], [5.507, 4.121, 6.823], [6.756, 10.416, 9.931], [8.933, 8.303, 11.12], [7.845, 5.571, 9.346], [6.113, 8.684, 8.098], [1.646, 2.35, 10.384], [5.458, 3.536, 9.926], [8.407, 5.573, 10.874], [4.323, 5.068, 6.208], [1.256, 10.51, 12.675], [2.271, 9.738, 11.592], [5.545, 4.096, 13.33], [5.189, 3.599, 8.331], [0.426, 2.077, 9.394], [5.562, 2.706, 5.951], [7.3, 5.652, 12.1], [8.28, 10.356, 7.681], [5.804, 9.75, 12.173], [6.818, 10.139, 8.364], [4.544, 0.043, 5.562], [2.995, 2.003, 11.194], [5.401, 2.805, 14.341], [7.329, 8.096, 10.783], [9.616, 9.194, 9.944], [5.759, 1.071, 6.115], [3.595, 9.379, 7.712], [4.944, 6.718, 12.721], [6.955, 2.985, 10.172], [9.48, 6.137, 7.335], [2.592, 2.572, 12.679], [8.721, 3.647, 7.685], [3.735, 7.748, 5.703], [1.612, 9.211, 10.212], [0.486, 8.895, 6.078], [9.456, 1.998, 10.025], [9.483, 6.76, 11.028], [1.92, 6.02, 6.883], [4.563, 8.34, 8.516], [8.119, 2.057, 12.401], [1.916, 9.595, 5.633], [5.227, 4.925, 10.774], [0.292, 7.362, 5.509], [4.047, 7.839, 13.469], [5.73, 10.318, 13.665], [8.717, 0.44, 6.21], [3.476, 9.358, 6.084], [0.119, 4.393, 5.926], [10.071, 3.192, 6.92], [8.343, 2.683, 10.99], [9.642, 1.796, 6.208], [0.574, 0.648, 8.708], [2.889, 8.48, 12.456], [3.314, 0.408, 11.225], [5.22, 1.362, 13.602], [8.234, 5.179, 7.822], [9.077, 8.773, 12.64], [5.866, 0.78, 7.711], [6.884, 5.99, 20.82], [1.676, 2.928, 16.682], [5.135, 7.103, 20.529], [6.819, 7.128, 16.976], [6.883, 4.617, 22.292], [5.16, 4.423, 18.232], [1.636, 3.326, 21.92], [6.879, 8.506, 18.579], [3.386, 4.617, 22.291], [6.89, 0.551, 18.734], [8.635, 8.576, 21.916], [3.272, 1.69, 16.607], [1.638, 9.832, 20.333], [10.217, 8.527, 18.256], [8.734, 4.474, 18.116], [4.651, 9.172, 14.216], [3.384, 5.99, 20.817], [3.384, 9.867, 22.292], [10.385, 0.743, 20.816], [10.385, 4.62, 22.293], [3.385, 2.176, 22.347], [6.885, 7.426, 22.345], [1.411, 9.738, 18.252], [1.636, 4.581, 20.336], [10.542, 7.003, 16.982], [1.99, 8.173, 17.11], [6.83, 2.669, 15.171], [3.599, 3.15, 18.214], [8.124, 8.787, 16.534], [8.633, 4.581, 20.337], [8.635, 3.326, 21.92], [7.037, 7.109, 14.927], [10.385, 2.178, 22.344], [3.384, 7.426, 22.342], [5.135, 1.855, 20.529], [10.385, 7.429, 22.344], [10.294, 0.546, 18.67], [7.109, 10.132, 14.437], [10.472, 5.701, 18.685], [8.633, 9.831, 20.332], [5.198, 5.664, 16.655], [10.179, 7.828, 15.202], [4.818, 8.224, 17.1], [3.355, 0.194, 18.466], [8.634, 7.106, 20.528], [3.409, 5.751, 18.627], [8.674, 6.121, 16.936], [8.3, 8.504, 14.511], [6.868, 5.672, 18.675], [6.824, 3.195, 17.864], [10.376, 1.966, 16.852], [6.884, 0.74, 20.819], [1.621, 5.658, 16.666], [10.425, 3.2, 18.506], [10.384, 9.869, 22.286], [1.636, 8.576, 21.916], [5.134, 9.828, 20.335], [1.636, 1.858, 20.529], [8.523, 9.8, 18.198], [1.695, 4.296, 18.202], [5.136, 4.579, 20.334], [6.886, 2.176, 22.345], [6.886, 9.867, 22.291], [5.135, 8.574, 21.918], [3.231, 7.142, 14.693], [8.635, 1.857, 20.528], [3.384, 0.741, 20.82], [3.444, 6.752, 16.666], [1.634, 7.106, 20.527], [5.294, 9.818, 18.239], [10.384, 5.992, 20.82], [5.136, 3.325, 21.918], [5.364, 0.849, 16.769], [2.821, 0.856, 14.801], [6.904, 1.804, 16.737], [1.634, 1.507, 13.699], [1.304, 0.363, 16.666], [8.844, 3.596, 13.955], [9.152, 3.524, 16.393], [1.626, 9.126, 14.744], [4.287, 3.033, 15.487], [8.46, 0.956, 16.792]]}, "run_times": ["melt and quench of 2 cells with the learned potential PET-MAD, 64 runs (154 atoms): 1,842 to 5,367 s each on 4 vCPUs (AMD EPYC, Intel Xeon).", "r²SCAN relaxation, 128 runs (154 atoms): 109 to 813 s each on 16 vCPUs (AMD EPYC, Intel Xeon).", "HSE06 single point, 4 runs (154 atoms): 447 to 645 s each on 16 vCPUs (AMD EPYC)."]}